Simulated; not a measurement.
{"material": "amorphous AlN", "defect": "Cl in place of N", "method": "These results are calculated by density functional theory, in the hybrid HSE06 unless a key names another functional. The film is modelled by 6 periodic cells, with no surface, which were chosen from 12 for a low energy and a wide gap. First the learned potential PET-MAD-S 1.6 quenched them from the melt at about 100 K/ps, with springs to keep hot anions from pairing. r²SCAN then aged each by keeping whichever of over 100 local disturbances lowered it, and r²SCAN+rVV10 relaxed it to zero stress. Plain r²SCAN then relaxed its atoms once more. Each site is a random N atom of a cell. The film only relaxes about the defect, and isn't melted or annealed with it, so an impurity that was there during growth may be bonded otherwise. Our plane-wave PAW DFT code relaxed each charge at fixed volume and spin, first in r²SCAN (500 eV) from distorted starts and from the neighbouring charges' structures, and then in HSE06 (450 eV) from the best of those, at the k-point (¼, ¼, ¼), with Γ too for the band edges. Spin–orbit coupling and zero-point motion are left out. Charged cells have Kumagai and Oba's correction, and vertical levels that of Gake et al., both in our own code, with the film's dielectric constants from perturbation theory in r²SCAN, at Γ in one to three of its cells. A carrier that is trapped away from the defect gets a point charge of its own, even in a neutral cell. Where such a neutral has one pair and no spin, the defect's point charge is shifted by the dipole of the ions' moves. With a distant carrier the correction is rough, and can be off by more than the error stated below.", "known_error": "In our tests, mostly on vacancies, H and main-group guests in oxides and nitrides, a site's thermodynamic level in HSE06 moved by 0.05 eV in VASP at the same structures (root mean square), by 0.2 in a cell four times as large, and by 0.2 with 60% more starts, which moved a mean of six sites by 0.1. Most hardly moved, and a few by 1 eV or more. Those starts moved HSE06's vertical levels by 0.4 eV, and formation energies in both HSE06 and r²SCAN by 0.2, apart from two sites in Si₃N₄. Where we compared them, HSE06's gaps of such cells lay from about 1.5 eV under measured ones (SiO₂ and AlN) to about 1 over (Nb₂O₅), so whether a level near an edge is in a real film's gap isn't settled.", "check_against_measurements": "We found no measured level of an identified defect in an amorphous nitride. In HSE06, eleven vertical levels in amorphous oxides were 0.9 eV from measured absorption, photoemission and detrapping energies (root mean square), which misses our bar of 0.6, though an absorption also has the attraction that these leave out. The error in a change was 1.2 eV, against 2.1 for predicting none. HSE06's thermodynamic levels in two silicate glasses failed against redox potentials in melts: under 80% of pairs were in order, and changes were worse than predicting none. A melt compensates each charge and these cells don't, and the errors follow the defect's charge, by about 1 eV for each unit.", "definitions": "A level is the Fermi level at which two relaxed charges are equal in energy, whatever barrier lies between them. A vertical level keeps the atoms of its first charge, and has no attraction between electron and hole. Each method's edges are its own highest filled and lowest empty levels of the same cell with nothing added. They can be tail states, and they and the film's own traps can lie on the miscoordinated atoms that a fast quench leaves. U is the level at which a charge gains an electron less that at which it loses one. It is given only at sites where every carrier is on or beside the defect, so its mean needn't be the difference of the mean levels. A carrier counts as spread if under about half of it lies in a sphere of 15 atoms' volume. So small a cell can't hold a shallow, hydrogen-like state. A state with no unpaired electron is spin-restricted. Each method has its own state of each charge, which is the lowest that it found before any correction, except that one with a spread carrier has to be 0.7 eV lower to count, and one with a carrier trapped elsewhere 0.5 eV. Charges that weren't tried can be lower, as the film itself can trap further carriers. A bond is any contact within 0.45 Å of the covalent radii's sum that no third atom bridges at over 80°. But two cations, or two anions, that have two N or O neighbours in common count as bonded only if they share a filled orbital near the gap. Formation energies have the Fermi level at the method's own valence edge, and exchange atoms with Cl₂ molecules and N₂ molecules. They leave out what the glass itself gained, where undoing the defect shows a gain. An atom's spin or share is that in its Voronoi cell. Where a state lists contacts between the film's cations, two that have an N or O neighbour in common appear only if they share a filled orbital near the gap. A real bond can be missing from that list.", "charges_tried": ["+2", "+1", "0", "−1"], "site": "3 of 6", "place_angstrom": [8.57, 10.18, 6.89], "bonds_of_the_N_that_was_there_in_r2scan": "Al at 1.91, Al at 1.91, Al at 1.97, Al at 2.00 Å", "the_host_cells_atoms_by_number_of_bonds_in_r2scan": {"Al": {"4": 52, "5": 2}, "N": {"3": 3, "4": 48, "5": 3}}, "structure_before_relaxing_made_from_the_r2scan_host": {"lattice_angstrom": [[10.705, 0.008, -0.05], [0.007, 10.596, -0.036], [-0.052, -0.034, 10.426]], "positions_angstrom": {"Al1": [0.18, 5.6, 6.19], "Al2": [9.74, 8.95, 0.03], "Al3": [0.81, 7.41, 4.49], "Al4": [8.64, 6.79, 5.51], "Al5": [7.85, 10.58, 8.71], "Al6": [9.98, 5.23, 3.28], "Al7": [3.62, 3.82, 0.92], "Al8": [7.0, 4.4, 2.62], "Al9": [1.84, 9.58, 0.05], "Al10": [10.07, 8.92, 7.12], "Al11": [5.59, 8.86, 8.34], "Al12": [6.46, 2.64, 7.84], "Al13": [5.96, 7.33, 3.9], "Al14": [3.19, 8.7, 2.7], "Al15": [0.47, 6.68, 9.17], "Al16": [4.3, 9.15, 5.43], "Al17": [2.91, 1.41, 4.51], "Al18": [7.41, 5.04, 7.98], "Al19": [2.12, 4.31, 3.84], "Al20": [-0.01, 2.29, 3.28], "Al21": [10.33, 1.39, 9.77], "Al22": [5.8, 7.03, 6.64], "Al23": [6.03, 1.78, 0.34], "Al24": [1.86, 9.56, 5.66], "Al25": [9.73, 3.55, 8.34], "Al26": [4.44, 5.4, 8.62], "Al27": [6.27, 4.8, 10.29], "Al28": [8.94, 8.24, 2.96], "Al29": [2.64, 1.92, 9.81], "Al30": [7.32, 9.58, 5.58], "Al31": [3.19, 8.3, 8.06], "Al32": [1.85, 4.06, 8.41], "Al33": [8.57, 0.94, 3.85], "Al34": [0.53, 4.23, 0.77], "Al35": [9.81, 0.95, 6.47], "Al36": [3.13, 6.24, 6.01], "Al37": [1.28, 0.94, 7.89], "Al38": [5.68, 10.45, 3.06], "Al39": [5.76, 1.91, 4.73], "Al40": [8.4, 3.54, 5.39], "Al41": [3.64, 7.24, 0.07], "Al42": [3.62, 3.23, 6.63], "Al43": [4.62, 9.96, 0.2], "Al44": [8.93, 6.2, 0.75], "Al45": [4.25, 5.97, 2.02], "Al46": [0.58, 10.03, 2.76], "Al47": [4.13, 0.78, 7.37], "Al48": [8.62, 3.26, 1.11], "Al49": [0.91, 7.22, 1.64], "Al50": [5.06, 4.71, 4.13], "Al51": [3.23, 1.11, 2.06], "Al52": [6.83, 8.67, 0.51], "Al53": [8.11, 7.39, 8.66], "Al54": [8.48, 0.32, 1.46], "N55": [9.85, 3.17, 10.23], "N56": [0.58, 10.27, 6.71], "N57": [6.72, 3.4, 0.99], "N58": [0.59, 3.99, 2.74], "N59": [9.0, 1.91, 2.27], "N60": [4.45, 5.41, 0.15], "N61": [7.79, 5.81, 9.69], "N62": [6.46, 10.6, 1.27], "N63": [7.19, 8.9, 9.14], "N64": [4.9, 6.19, 5.27], "N65": [6.61, 1.32, 9.07], "N66": [4.46, 1.24, 3.45], "N67": [10.4, 7.02, 3.04], "N68": [0.54, 9.0, 1.15], "N69": [2.75, 3.11, 5.08], "N70": [5.2, 2.13, 6.54], "N71": [2.11, 7.81, 9.44], "N72": [4.82, 8.82, 3.64], "N73": [5.82, 8.92, 6.45], "N74": [8.43, 8.01, 1.15], "N75": [1.66, 8.97, 3.89], "N76": [5.11, 8.23, 0.43], "N77": [7.69, 7.96, 4.39], "N78": [6.9, 0.4, 4.43], "N79": [9.37, 5.09, 5.05], "N80": [5.91, 5.89, 2.78], "N81": [3.18, 10.01, 1.32], "N82": [4.1, 2.0, 0.57], "N83": [2.02, 3.67, 10.25], "N84": [10.42, 1.91, 7.93], "N85": [4.74, 7.16, 8.19], "N86": [9.12, 0.07, 10.19], "N87": [3.3, 0.11, 5.81], "N88": [2.81, 7.11, 1.82], "N89": [0.28, 5.02, 7.99], "N90": [6.64, 3.56, 4.31], "N91": [1.51, 1.14, 3.07], "N92": [8.14, 3.51, 7.27], "N93": [2.87, 8.1, 6.28], "N94": [10.35, 7.49, 5.97], "N95": [7.57, 6.6, 7.03], "N96": [9.39, 10.05, 2.99], "N97": [3.17, 4.89, 7.42], "N98": [8.66, 4.9, 2.04], "N99": [3.66, 4.38, 2.74], "N100": [1.35, 0.59, 9.76], "N101": [5.85, 4.27, 8.54], "N102": [9.58, 2.03, 4.94], "N103": [4.12, 9.98, 8.68], "N104": [2.76, 2.12, 7.95], "N105": [9.89, 8.01, 8.79], "N106": [0.11, 6.04, 0.43], "N107": [1.65, 5.79, 4.98], "Cl108": [8.57, 10.18, 6.89]}}, "gap_in_hse06_ev": 3.42, "gap_in_r2scan_ev": 2.65, "levels": [{"charges": "+2/+1", "above_valence_edge_in_hse06_ev": 2.48, "below_conduction_edge_in_hse06_ev": 0.94, "above_valence_edge_in_r2scan_ev": 1.83, "notes_on_hse06": ["Here a carrier lies mainly on the film's atoms beyond the defect's first neighbours at charge +1, in a trap that the film has anyway or that the defect made."]}, {"charges": "+1/0", "above_valence_edge_in_hse06_ev": 2.56, "below_conduction_edge_in_hse06_ev": 0.87, "above_valence_edge_in_r2scan_ev": 2.01, "notes_on_hse06": ["Here a carrier lies mainly on the film's atoms beyond the defect's first neighbours at charge +1 and 0, in a trap that the film has anyway or that the defect made."]}, {"charges": "0/−1", "above_valence_edge_in_hse06_ev": null, "below_conduction_edge_in_hse06_ev": null, "notes_on_hse06": ["Here there is no value, as our model of point charges can't reliably place the carriers of charge −1."]}], "states_in_hse06": [{"charge": "+2", "unpaired_electrons": 0, "lowest_of_the_charges_tried_at_fermi_levels": "unknown, as one charge has no reliable energy", "formation_energy_in_hse06_ev": -2.01, "formation_energy_in_r2scan_ev": -0.66, "correction_included_in_hse06_ev": 0.82, "bonds_of_the_added_Cl": "Al at 2.32, Al at 2.42, Al at 2.54 Å", "other_minima": [{"uncorrected_energy_over_this_in_hse06_ev": 0.28, "unpaired_electrons": 0}], "unpaired_electrons_tried_in_either_method": [0], "starts": {"HSE06": 2, "r²SCAN": 12}, "largest_force_ev_per_angstrom": 0.021, "relaxed_positions_of_atoms_that_moved_over_0.15_angstrom": {"Al5": [7.56, 10.6, 9.18], "Al7": [3.49, 3.87, 0.97], "Al10": [10.37, 8.87, 7.21], "Al17": [2.89, 1.26, 4.48], "Al20": [0.07, 2.33, 3.03], "Al21": [10.25, 1.36, 10.49], "Al23": [5.88, 1.85, 0.39], "Al30": [7.13, 9.48, 5.25], "Al32": [1.61, 4.04, 8.32], "Al33": [8.74, 0.95, 3.9], "Al35": [11.21, 2.39, 5.79], "Al37": [1.23, 0.99, 8.05], "Al42": [3.46, 3.05, 6.68], "Al43": [4.84, 9.79, 0.27], "Al52": [6.85, 7.82, 0.25], "Al53": [8.19, 7.45, 8.53], "Al54": [8.29, 0.16, 1.54], "N56": [0.77, 10.24, 6.94], "N59": [9.22, 1.79, 1.99], "N61": [7.61, 6.03, 9.8], "N62": [6.34, 10.76, 1.25], "N65": [6.4, 1.36, 9.08], "N69": [2.21, 2.84, 5.2], "N76": [5.13, 8.02, 0.58], "N78": [6.97, 0.47, 4.31], "N82": [4.01, 2.12, 0.65], "N84": [11.12, 2.63, 7.56], "N89": [0.17, 5.25, 8.04], "N97": [3.09, 4.76, 7.37], "N100": [1.21, 0.73, 9.93], "N102": [9.75, 2.27, 4.7], "N103": [4.19, 9.85, 8.72], "N104": [2.92, 1.88, 8.05], "Cl108": [8.53, 10.41, 6.85]}}, {"charge": "+1", "unpaired_electrons": 1, "carriers": "some trapped elsewhere in the film", "lowest_of_the_charges_tried_at_fermi_levels": "unknown, as one charge has no reliable energy", "formation_energy_in_hse06_ev": 0.47, "formation_energy_in_r2scan_ev": 1.17, "correction_included_in_hse06_ev": 0.38, "bonds_of_the_added_Cl": "Al at 2.38, Al at 2.38, Al at 2.66 Å", "atoms_with_most_spin": [{"atom": "Al35", "spin": 0.34, "from_the_added_atom_angstrom": 3.7, "bonds": "N at 1.83, N at 1.87, N at 1.93 Å"}, {"atom": "Al24", "spin": 0.14, "from_the_added_atom_angstrom": 4.1, "bonds": "N at 1.85, N at 1.87, N at 1.91, N at 1.95 Å"}], "other_minima": [{"uncorrected_energy_over_this_in_hse06_ev": 0.81, "unpaired_electrons": 1}], "unpaired_electrons_tried_in_either_method": [1], "starts": {"HSE06": 3, "r²SCAN": 34}, "largest_force_ev_per_angstrom": 0.025, "relaxed_positions_of_atoms_that_moved_over_0.15_angstrom": {"Al5": [7.52, 10.56, 9.19], "Al7": [3.48, 3.89, 0.98], "Al10": [10.42, 8.75, 7.31], "Al11": [5.42, 8.69, 8.25], "Al17": [2.84, 1.26, 4.5], "Al20": [0.06, 2.34, 3.03], "Al21": [10.23, 1.35, 10.5], "Al23": [5.87, 1.85, 0.39], "Al26": [4.36, 5.27, 8.58], "Al30": [7.13, 9.47, 5.28], "Al31": [2.72, 8.69, 8.0], "Al32": [1.63, 3.96, 8.3], "Al33": [8.73, 0.95, 3.9], "Al35": [11.27, 2.2, 5.73], "Al37": [1.26, 0.94, 8.09], "Al42": [3.47, 3.05, 6.66], "Al43": [4.81, 9.79, 0.29], "Al52": [6.83, 7.8, 0.26], "Al54": [8.28, 0.15, 1.54], "N56": [1.16, 9.81, 7.43], "N59": [9.23, 1.78, 1.96], "N61": [7.58, 6.01, 9.82], "N62": [6.33, 10.76, 1.26], "N63": [7.04, 8.8, 9.12], "N65": [6.38, 1.33, 9.07], "N69": [2.26, 2.9, 5.18], "N76": [5.11, 8.02, 0.59], "N82": [4.02, 2.13, 0.67], "N84": [11.1, 2.52, 7.53], "N85": [4.77, 6.98, 8.15], "N86": [9.0, -0.01, 10.27], "N89": [0.19, 5.18, 8.03], "N97": [3.09, 4.74, 7.37], "N100": [1.21, 0.75, 9.99], "N102": [9.73, 2.3, 4.67], "N104": [2.92, 1.91, 8.06], "Cl108": [8.72, 10.34, 6.83]}}, {"charge": "0", "unpaired_electrons": 0, "carriers": "some trapped elsewhere in the film", "lowest_of_the_charges_tried_at_fermi_levels": "unknown, as one charge has no reliable energy", "formation_energy_in_hse06_ev": 3.03, "formation_energy_in_r2scan_ev": 3.17, "correction_included_in_hse06_ev": 0.25, "bonds_of_the_added_Cl": "Al at 2.40, Al at 2.40, Al at 2.64 Å", "trapped_pairs": [{"what": "a pair of electrons", "mainly_on": [{"atom": "Al35", "share": 0.25, "from_the_added_atom_angstrom": 3.6, "bonds": "N at 1.88, N at 1.91, N at 2.03 Å"}, {"atom": "Al24", "share": 0.18, "from_the_added_atom_angstrom": 4.0, "bonds": "N at 1.87, N at 1.90, N at 1.98, N at 2.21 Å"}]}], "other_minima": [{"uncorrected_energy_over_this_in_hse06_ev": 0.23, "unpaired_electrons": 0}, {"uncorrected_energy_over_this_in_hse06_ev": 0.5, "unpaired_electrons": 2}], "unpaired_electrons_tried_in_either_method": [0, 2], "starts": {"HSE06": 3, "r²SCAN": 60}, "largest_force_ev_per_angstrom": 0.031, "relaxed_positions_of_atoms_that_moved_over_0.15_angstrom": {"Al3": [0.96, 7.48, 4.56], "Al5": [7.53, 10.56, 9.19], "Al7": [3.49, 3.9, 0.97], "Al10": [10.44, 8.74, 7.33], "Al11": [5.42, 8.69, 8.25], "Al17": [2.82, 1.26, 4.5], "Al20": [0.05, 2.36, 3.03], "Al21": [10.23, 1.36, 10.51], "Al23": [5.89, 1.85, 0.39], "Al24": [1.75, 9.89, 5.7], "Al26": [4.36, 5.26, 8.57], "Al30": [7.09, 9.46, 5.28], "Al31": [2.7, 8.69, 7.96], "Al32": [1.62, 3.94, 8.27], "Al33": [8.74, 0.94, 3.92], "Al35": [11.29, 2.0, 5.7], "Al37": [1.25, 0.94, 8.09], "Al42": [3.47, 3.05, 6.63], "Al43": [4.82, 9.79, 0.28], "Al52": [6.84, 7.81, 0.25], "Al54": [8.29, 0.17, 1.54], "N56": [1.17, 9.79, 7.5], "N59": [9.23, 1.8, 1.94], "N61": [7.59, 6.02, 9.82], "N62": [6.34, 10.76, 1.26], "N63": [7.04, 8.81, 9.11], "N65": [6.41, 1.34, 9.08], "N69": [2.29, 2.91, 5.16], "N76": [5.12, 8.02, 0.58], "N82": [4.03, 2.14, 0.66], "N84": [11.09, 2.51, 7.5], "N85": [4.78, 6.97, 8.16], "N86": [9.01, -0.01, 10.27], "N89": [0.19, 5.18, 8.02], "N91": [1.51, 1.17, 2.87], "N97": [3.09, 4.73, 7.37], "N100": [1.21, 0.76, 9.99], "N102": [9.72, 2.3, 4.66], "N104": [2.92, 1.91, 8.06], "Cl108": [8.71, 10.32, 6.84]}}, {"charge": "−1", "unpaired_electrons": 1, "carriers": "some trapped elsewhere in the film", "lowest_of_the_charges_tried_at_fermi_levels": "unknown, as one charge has no reliable energy", "bonds_of_the_added_Cl": "Al at 2.40, Al at 2.43, Al at 2.59 Å", "atoms_with_most_spin": [{"atom": "Al50", "spin": 0.33, "from_the_added_atom_angstrom": 6.7, "bonds": "N at 1.88, N at 2.03, N at 2.04, N at 2.12 Å"}, {"atom": "Al42", "spin": 0.17, "from_the_added_atom_angstrom": 6.2, "bonds": "N at 1.89, N at 1.93, N at 1.97, N at 2.04 Å"}], "trapped_pairs": [{"what": "a pair of electrons", "mainly_on": [{"atom": "Al35", "share": 0.25, "from_the_added_atom_angstrom": 3.6, "bonds": "N at 1.88, N at 1.90, N at 1.97 Å"}, {"atom": "Al24", "share": 0.19, "from_the_added_atom_angstrom": 3.9, "bonds": "N at 1.86, N at 1.90, N at 1.99, N at 2.21 Å"}]}], "unpaired_electrons_tried_in_either_method": [1], "starts": {"HSE06": 2, "r²SCAN": 37}, "largest_force_ev_per_angstrom": 0.041, "relaxed_positions_of_atoms_that_moved_over_0.15_angstrom": {"Al3": [0.97, 7.47, 4.55], "Al5": [7.59, 10.57, 9.15], "Al10": [10.46, 8.73, 7.33], "Al11": [5.43, 8.73, 8.26], "Al17": [2.78, 1.26, 4.48], "Al20": [0.04, 2.36, 3.03], "Al21": [10.25, 1.37, 10.5], "Al23": [5.92, 1.86, 0.4], "Al24": [1.73, 9.88, 5.69], "Al26": [4.36, 5.29, 8.56], "Al30": [7.07, 9.47, 5.25], "Al31": [2.72, 8.68, 7.96], "Al32": [1.67, 3.86, 8.21], "Al33": [8.72, 0.95, 3.89], "Al35": [11.25, 1.96, 5.7], "Al37": [1.25, 0.93, 8.08], "Al42": [3.56, 3.15, 6.47], "Al43": [4.82, 9.84, 0.26], "Al52": [6.85, 7.83, 0.23], "Al54": [8.29, 0.17, 1.52], "N56": [1.19, 9.78, 7.52], "N59": [9.22, 1.8, 1.94], "N61": [7.59, 6.03, 9.81], "N62": [6.35, 10.78, 1.27], "N69": [2.18, 2.87, 5.15], "N76": [5.13, 8.08, 0.51], "N84": [11.04, 2.47, 7.5], "N85": [4.8, 7.0, 8.15], "N91": [1.5, 1.16, 2.84], "N97": [3.1, 4.76, 7.35], "N100": [1.23, 0.76, 9.98], "N102": [9.71, 2.29, 4.65], "N104": [2.89, 1.98, 8.01], "Cl108": [8.72, 10.31, 6.83]}}]}